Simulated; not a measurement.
{"formula": "Mg2SiSe4", "space_group": "I-42m", "property": "dielectric response", "method": {"name": "r²SCAN perturbation theory for the field, and r²SCAN+rVV10 finite displacements for the vibrations, at 0 K", "program": "dft", "known_error": "In our tests against measurements, in r²SCAN, electronic permittivities of main-group and closed-shell compounds were typically 4% too high (65 crystals), and static ones under 20 were 4% off (85, mostly measured at room temperature)."}, "notes": ["The indices and the reflectance, at normal incidence, hold well below the gap and above the vibrations, and the polarisability is by Clausius and Mossotti's relation. A single permittivity is a mean over directions, and the single index and the reflectance follow from the mean electronic permittivity. The principal indices are listed lowest first, and the birefringence is their spread.", "Tensors have x along a and y in the plane of a and b, and a Born tensor is that of the atom at its site's listed position, with a row for each direction of the field.", "The listed frequencies are harmonic, at Γ and transverse, with each degenerate set given once. Stability away from Γ wasn't calculated.", "The static permittivity is for a cell that keeps its shape, so it leaves out any part from a piezoelectric strain.", "The remaining notes are on the crystal's structure and ground state.", "The gap in r²SCAN+rVV10 is typically 20 to 30% too narrow, by our tests."], "caution": "The crystal's structure or ground state is in some doubt; see the notes after the results.", "values": {"static_permittivity": 7.07, "electronic_permittivity": 4.62, "ionic_permittivity": 2.45, "refractive_index": 2.15, "principal_refractive_indices": [2.149, 2.149, 2.152], "birefringence": 0.003, "reflectance_below_the_gap": 0.133, "electronic_polarisability_Å3_per_formula_unit": 24.3, "static_permittivity_tensor": [[7.0, 0, 0], [0, 7.0, 0], [0, 0, 7.21]], "electronic_permittivity_tensor": [[4.62, 0, 0], [0, 4.62, 0], [0, 0, 4.63]], "born_charges_e": [{"site": "Mg", "mean": 2.03, "tensor": [[2.03, 0.45, 0], [-0.45, 2.03, 0], [0, 0, 2.05]]}, {"site": "Si", "mean": 2.52, "tensor": [[2.61, 0, 0], [0, 2.61, 0], [0, 0, 2.34]]}, {"site": "Se", "mean": -1.65, "tensor": [[-1.67, 0.04, -0.44], [0.04, -1.67, -0.44], [-0.45, -0.45, -1.61]]}], "infrared_active_frequencies_cm-1": [64, 137, 140, 259, 278, 289, 377, 436], "permittivity_that_each_adds": [0.34, 0.06, 0.1, 0.64, 0.1, 0.79, 0.11, 0.29], "other_optical_frequencies_cm-1": [112, 113, 162, 226, 267], "highest_polar_longitudinal_frequency_cm-1": 461}, "structure": {"cell": {"a": 6.131, "c": 9.887}, "sites": [["Mg", "4d", 0, 0.5, 0.25], ["Si", "2a", 0, 0, 0], ["Se", "8i", 0.2298, 0.2298, 0.1111]], "relaxed_in": "r²SCAN+rVV10", "starting_structure": "a calculated one from the Alexandria database"}, "ground_state": {"method": "r²SCAN+rVV10", "program": "dft", "energy_above_hull_meV_per_atom": 53, "magnetic_order": "none"}, "notes_on_the_results": {"notes": ["Of the 2.45 that the ions add to the mean permittivity, 0.79 comes from the vibration at 289 cm⁻¹ (kinetic energy 71% Mg and 29% Se), 0.64 from that at 259 cm⁻¹ (83% Mg and 17% Se) and 0.34 from that at 64 cm⁻¹ (91% Se). The polar vibrations' mean frequency, weighted by what each adds and taken over inverse squares, is 147 cm⁻¹.", "The lowest optical vibration's kinetic energy is 91% Se, and the highest one's 84% Si and 15% Se.", "The remaining notes are on the crystal's structure and ground state.", "The crystal lies 53 meV per atom above another structure of this formula, one from the Materials Project in space group Pnma."]}, "run_times": {"this_property": ["r²SCAN+rVV10 finite-difference Γ-point phonons with their ground state (7 atoms, 75 k-points): 21 s on 16 vCPUs (AMD EPYC).", "r²SCAN DFPT permittivity and Born charges with their ground state (7 atoms, 75 k-points, further k-points of its own for the field's response): 20 s on 4 vCPUs (Intel Xeon).", "Together these used 6.9 vCPU-minutes."]}}